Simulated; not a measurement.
{"material": "amorphous SiO₂/largely crystalline HfO₂ with an oxide layer of 50% Tl and 50% Y", "family": "dipole layers between amorphous silica and largely crystalline hafnia", "design": {"dopant": "Y", "codopant": "Tl", "share": 50}, "added_cations_1e14_per_cm2": {"Tl": 3.63, "Y": 3.63}, "method": "Learned potentials made this structure. NEP89 quenched the two films, and PET-MAD relaxed them, and then, with every mass set to 25 u, melted the middle of the stack at 5000 K, held it at 3200 K for 4.5 ps, cooled it to 1400 K in 9 ps and then to 100 K, and relaxed it. r²SCAN at 500 eV (PAW, Γ point, dipole correction) then relaxed it for up to 12 steps, towards 0.12 eV/Å. Atoms tagged 0 stayed where the potentials put them, and those tagged 2 moved as one body. The undoped stacks' and crystalline oxides' values were calculated beforehand in the DFT code, with the same PAW files. A threshold shift is the vacuum step of a blank, which is the same stack with a layer of HfO₂, less this stack's.", "check_against_measurements": "This method missed its check: for six elements, differences between mean shifts were 0.32 V off, where 0.25 was allowed and predicting no change gives 0.44. That supports a large change's direction, and not its size. The other quantities are unchecked. No measured shift was compared for Tl. Measured with Y alone, in other stacks: −0.14 V for 0.1 nm of its oxide, and −0.22 V for 0.7 nm (Zheng et al., IEEE Transactions on Electron Devices, 2022).", "limits": "There is no silicon channel, gate metal or fixed charge, and the layer was put at the interface by hand. The potentials have no explicit long-range electrostatics. PET-MAD's energies favour large dipoles more than r²SCAN's do, so it probably exaggerates differences between layers. The slab's free faces can set its gap. The melt's height is fixed by an assumed volume for each oxide, which the added thickness mostly repeats.", "note": "This is one small glass. Its step scatters from glass to glass by 0.6 to 1.2 V, depending on the layer, so only the mean of many is a prediction. A state's shares are as the DFT code divides it among the atoms, and another division would give other shares.", "zero_of_the_shifts": "The blank only adds HfO₂ to HfO₂, which should shift nothing, yet its vacuum step lies 0.26 ± 0.05 V from that of the stack with no layer, for an unknown cause. So the zero of these shifts is unsure by about that much, and those from the blank were mostly more negative than the measured ones.", "threshold_shift_of_all_cells_V": {"mean": -0.823, "standard_error": 0.08, "cells": 124, "mean_from_the_stack_with_no_layer": -0.56}, "r2SCAN": {"vacuum_step_hafnia_less_silica_eV": 1.052, "slab_gap_eV": 2.082, "highest_filled_state_shares": {"Si": 0.01, "O": 0.77, "Hf": 0.02, "Tl": 0.18, "Y": 0.03}, "lowest_empty_state_shares": {"Si": 0.03, "O": 0.36, "Hf": 0.0, "Tl": 0.61, "Y": 0.0}, "threshold_shift_V": -2.985, "largest_force_left_eV_per_angstrom": 0.089, "dopants": {"Tl": {"effective_coordination_number": 2.98, "oxygen_bond_angstrom": 2.618, "share_of_its_oxygens_on_Si": 0.6, "share_of_its_oxygens_on_Hf": 0.33}, "Y": {"effective_coordination_number": 5.34, "oxygen_bond_angstrom": 2.258, "share_of_its_oxygens_on_Si": 0.44, "share_of_its_oxygens_on_Hf": 0.61}}, "Si_O_Si_bridges": 44, "oxygens_on_one_Si": 8, "O_O_bonds": 0}, "structure_from_the_learned_potentials": {"cell_angstrom": [10.5, 10.5, 29.0], "elements": "Si O O O O Si Si O O O Si O Si O O Si Si O Si Si O O O O O O O Si O O Si O O O O O O O Si O Si Si O O Si O Si O O O O Si O O O O Si O O O Si O O Si O O Si O O Si Si Si O Hf Hf O O O O O O O O Hf O Hf O O O O O Hf O Hf O Hf O O O O O Hf Hf O O Hf Hf O O O O O Hf Hf O O O O Hf Hf O O O O Hf Hf O O O O Hf Hf O O Hf Hf O Hf Hf O O O Hf O O O O O Tl Tl O Y O Tl Y O Tl Y Y O", "tags": "0000010110110111001010101011001011000011011001010110110111100001101001002212221211111122212121211221211122121112221111221221121112222221122122111111111111111111", "positions_angstrom": [[2.89, 8.423, 5.727], [7.888, 6.806, 6.075], [8.286, 2.009, 7.053], [9.665, 8.575, 5.579], [4.387, 8.602, 5.152], [8.934, 2.826, 11.496], [6.776, 9.222, 8.608], [4.21, 3.566, 9.539], [0.651, 4.63, 13.014], [8.072, 8.752, 7.745], [0.013, 9.542, 12.137], [0.174, 5.435, 10.416], [1.938, 3.24, 6.794], [7.232, 0.067, 9.355], [9.005, 6.751, 13.391], [9.14, 5.319, 9.892], [1.843, 8.073, 8.268], [3.144, 2.26, 6.314], [8.365, 7.347, 12.063], [1.388, 6.0, 6.269], [5.925, 2.006, 10.516], [4.971, 0.527, 5.562], [1.426, 8.652, 12.3], [1.742, 9.541, 5.37], [8.518, 3.855, 10.267], [8.966, 5.626, 8.263], [8.27, 6.403, 10.722], [7.352, 6.422, 16.26], [0.643, 9.047, 7.727], [0.4, 2.81, 6.49], [0.54, 1.288, 10.046], [2.182, 4.626, 6.031], [4.124, 8.241, 11.594], [8.623, 3.452, 12.918], [7.006, 9.18, 5.317], [5.868, 2.868, 6.006], [1.496, 6.551, 7.8], [10.315, 5.756, 5.971], [2.523, 7.876, 11.391], [6.081, 8.263, 9.751], [8.16, 8.385, 6.15], [6.881, 0.73, 10.795], [8.189, 1.351, 11.443], [10.125, 0.452, 6.099], [8.85, 5.644, 6.64], [2.169, 1.563, 9.934], [0.329, 9.528, 6.189], [2.227, 8.176, 9.803], [4.987, 1.571, 8.065], [10.452, 2.428, 11.031], [2.323, 6.324, 11.711], [9.874, 1.693, 7.071], [0.335, 10.4, 10.797], [6.04, 10.136, 11.643], [2.157, 7.042, 5.292], [6.732, 7.706, 12.258], [5.699, 8.569, 11.36], [2.245, 3.936, 11.045], [9.224, 8.66, 11.628], [5.635, 9.435, 7.482], [4.702, 1.822, 6.473], [6.578, 3.609, 8.368], [3.113, 8.473, 7.344], [1.244, 5.068, 11.638], [10.216, 10.126, 13.595], [1.97, 3.516, 8.379], [2.648, 3.114, 9.775], [10.328, 1.296, 8.556], [8.047, 4.34, 6.176], [5.482, 2.671, 9.142], [7.188, 3.207, 6.898], [5.518, 9.542, 5.868], [3.499, 2.086, 22.021], [10.498, 0.616, 23.414], [1.671, 7.37, 18.648], [6.994, 2.086, 22.025], [5.244, 4.574, 23.791], [5.25, 7.015, 23.841], [5.142, 8.737, 20.094], [5.25, 9.823, 23.787], [1.873, 1.52, 16.29], [7.11, 8.7, 18.268], [8.776, 8.765, 20.206], [3.546, 10.056, 19.734], [3.716, 0.852, 18.043], [10.489, 4.792, 19.724], [10.496, 4.614, 21.834], [10.493, 7.337, 22.028], [0.004, 9.865, 21.829], [8.734, 0.786, 19.795], [1.751, 9.82, 23.785], [2.948, 10.201, 16.433], [3.496, 4.615, 21.835], [3.48, 4.835, 19.661], [10.496, 2.089, 22.027], [7.024, 4.823, 19.674], [1.814, 8.714, 20.202], [3.497, 7.335, 22.031], [8.744, 4.574, 23.789], [0.024, 6.221, 18.255], [7.001, 7.333, 22.022], [1.741, 2.206, 18.323], [8.824, 7.478, 18.554], [1.758, 5.973, 20.095], [1.751, 1.762, 23.837], [3.499, 0.616, 23.412], [5.297, 2.17, 18.6], [8.743, 7.018, 23.848], [10.372, 0.859, 17.922], [3.242, 8.83, 18.015], [8.754, 3.456, 20.062], [3.503, 9.86, 21.83], [6.997, 5.867, 23.418], [8.745, 3.204, 22.316], [5.247, 3.436, 20.195], [3.236, 6.185, 18.029], [3.52, 3.382, 18.191], [0.08, 3.421, 18.21], [6.996, 0.618, 23.416], [8.746, 8.454, 22.313], [4.404, 9.99, 15.298], [1.744, 4.57, 23.789], [8.751, 9.826, 23.781], [5.272, 5.889, 19.701], [8.724, 2.242, 18.19], [1.746, 8.451, 22.313], [0.009, 8.699, 18.294], [5.268, 0.762, 20.036], [1.744, 0.736, 19.724], [5.244, 1.767, 23.844], [5.246, 3.206, 22.316], [5.25, 8.452, 22.314], [1.74, 7.012, 23.843], [6.997, 9.863, 21.832], [10.492, 5.866, 23.419], [7.019, 10.113, 19.671], [1.769, 3.447, 20.135], [1.748, 3.204, 22.314], [3.494, 5.865, 23.421], [8.662, 7.448, 16.339], [8.745, 1.766, 23.843], [6.998, 4.611, 21.834], [10.444, 10.161, 19.673], [6.926, 3.443, 18.184], [1.249, 9.295, 15.809], [7.271, 6.066, 17.898], [5.953, 7.171, 16.007], [7.673, 5.144, 15.346], [2.832, 5.091, 15.488], [6.317, 4.74, 13.397], [0.602, 5.863, 15.458], [5.194, 7.438, 18.148], [6.92, 0.968, 18.037], [4.83, 6.137, 8.454], [9.646, 4.361, 14.681], [8.702, 6.004, 19.986], [6.691, 9.75, 15.371], [10.382, 7.723, 14.965], [10.451, 0.712, 15.664], [9.2, 2.461, 16.085]]}, "structure_after_r2SCAN": {"cell_angstrom": [10.5, 10.5, 29.0], "elements": "Si O O O O Si Si O O O Si O Si O O Si Si O Si Si O O O O O O O Si O O Si O O O O O O O Si O Si Si O O Si O Si O O O O Si O O O O Si O O O Si O O Si O O Si O O Si Si Si O Hf Hf O O O O O O O O Hf O Hf O O O O O Hf O Hf O Hf O O O O O Hf Hf O O Hf Hf O O O O O Hf Hf O O O O Hf Hf O O O O Hf Hf O O O O Hf Hf O O Hf Hf O Hf Hf O O O Hf O O O O O Tl Tl O Y O Tl Y O Tl Y Y O", "tags": "0000010110110111001010101011001011000011011001010110110111100001101001002212221211111122212121211221211122121112221111221221121112222221122122111111111111111111", "positions_angstrom": [[2.89, 8.423, 5.727], [7.888, 6.806, 6.075], [8.286, 2.009, 7.053], [9.665, 8.575, 5.579], [4.387, 8.602, 5.152], [9.002, 2.796, 11.434], [6.776, 9.222, 8.608], [4.226, 3.554, 9.522], [0.707, 4.564, 12.937], [8.072, 8.752, 7.745], [-0.064, 9.468, 11.892], [0.197, 5.455, 10.383], [1.938, 3.24, 6.794], [7.224, 0.078, 9.337], [9.223, 6.822, 13.159], [9.171, 5.254, 9.858], [1.843, 8.073, 8.268], [3.144, 2.26, 6.314], [8.381, 7.31, 11.914], [1.388, 6.0, 6.269], [5.94, 1.998, 10.513], [4.971, 0.527, 5.562], [1.343, 8.588, 12.211], [1.742, 9.541, 5.37], [8.67, 3.725, 10.1], [8.966, 5.626, 8.263], [8.194, 6.241, 10.682], [7.244, 6.758, 15.716], [0.643, 9.047, 7.727], [0.4, 2.81, 6.49], [0.591, 1.248, 10.005], [2.182, 4.626, 6.031], [4.13, 8.255, 11.601], [8.661, 3.561, 12.764], [7.006, 9.18, 5.317], [5.868, 2.868, 6.006], [1.496, 6.551, 7.8], [10.315, 5.756, 5.971], [2.536, 7.867, 11.378], [6.077, 8.28, 9.755], [8.16, 8.385, 6.15], [6.903, 0.725, 10.792], [8.221, 1.341, 11.419], [10.125, 0.452, 6.099], [8.85, 5.644, 6.64], [2.214, 1.534, 9.882], [0.329, 9.528, 6.189], [2.277, 8.157, 9.784], [4.987, 1.571, 8.065], [10.528, 2.315, 11.076], [2.379, 6.305, 11.653], [9.874, 1.693, 7.071], [0.404, 10.286, 10.583], [6.074, 10.132, 11.644], [2.157, 7.042, 5.292], [6.772, 7.674, 12.206], [5.716, 8.571, 11.381], [2.271, 3.929, 11.003], [9.176, 8.6, 11.287], [5.635, 9.435, 7.482], [4.702, 1.822, 6.473], [6.578, 3.609, 8.368], [3.113, 8.473, 7.344], [1.282, 5.069, 11.587], [10.046, 10.127, 13.281], [1.97, 3.516, 8.379], [2.672, 3.089, 9.754], [10.328, 1.296, 8.556], [8.047, 4.34, 6.176], [5.5, 2.661, 9.143], [7.188, 3.207, 6.898], [5.518, 9.542, 5.868], [3.468, 2.462, 21.419], [10.467, 0.991, 22.812], [1.645, 7.744, 18.04], [6.963, 2.461, 21.423], [5.212, 4.949, 23.188], [5.218, 7.39, 23.239], [5.128, 9.128, 19.494], [5.219, 10.198, 23.185], [1.86, 1.924, 15.709], [7.077, 9.104, 17.652], [8.759, 9.133, 19.596], [3.52, 10.446, 19.153], [3.677, 1.269, 17.487], [10.453, 5.174, 19.132], [10.464, 4.989, 21.231], [10.462, 7.713, 21.426], [-0.028, 10.24, 21.227], [8.709, 1.138, 19.202], [1.72, 10.195, 23.182], [3.024, 10.647, 15.864], [3.465, 4.99, 21.233], [3.448, 5.224, 19.077], [10.465, 2.464, 21.425], [6.97, 5.202, 19.101], [1.75, 9.092, 19.575], [3.465, 7.71, 21.429], [8.713, 4.949, 23.187], [-0.032, 6.617, 17.694], [6.97, 7.708, 21.42], [1.705, 2.588, 17.768], [8.765, 7.838, 17.987], [1.728, 6.362, 19.487], [1.719, 2.137, 23.235], [3.468, 0.991, 22.81], [5.262, 2.564, 18.02], [8.711, 7.393, 23.246], [10.397, 1.256, 17.385], [3.243, 9.233, 17.425], [8.736, 3.828, 19.465], [3.471, 10.235, 21.228], [6.966, 6.243, 22.816], [8.714, 3.579, 21.714], [5.209, 3.825, 19.596], [3.211, 6.571, 17.436], [3.492, 3.785, 17.588], [0.057, 3.837, 17.587], [6.964, 0.993, 22.814], [8.715, 8.829, 21.711], [4.534, 10.497, 14.777], [1.713, 4.945, 23.187], [8.719, 10.202, 23.179], [5.225, 6.28, 19.132], [8.676, 2.602, 17.667], [1.715, 8.826, 21.711], [-0.05, 9.08, 17.603], [5.24, 1.155, 19.448], [1.724, 1.11, 19.161], [5.213, 2.142, 23.241], [5.214, 3.581, 21.714], [5.218, 8.827, 21.712], [1.709, 7.388, 23.241], [6.966, 10.239, 21.23], [10.461, 6.241, 22.817], [6.974, 10.488, 19.088], [1.733, 3.828, 19.529], [1.716, 3.579, 21.711], [3.462, 6.241, 22.818], [8.595, 7.72, 15.784], [8.713, 2.142, 23.241], [6.966, 4.986, 21.232], [10.434, 10.5, 19.071], [6.9, 3.821, 17.607], [1.358, 9.704, 15.263], [7.177, 6.456, 17.361], [5.87, 7.523, 15.435], [7.565, 5.409, 14.902], [2.961, 5.326, 15.105], [6.227, 4.418, 13.24], [0.78, 6.214, 15.118], [5.147, 7.824, 17.577], [6.878, 1.34, 17.447], [4.753, 6.154, 8.741], [9.67, 4.718, 14.498], [8.651, 6.373, 19.41], [6.815, 10.26, 15.067], [10.488, 8.057, 14.707], [10.457, 1.053, 15.172], [9.13, 2.75, 15.609]]}, "run_times": ["melt and quench of 2 cells with the learned potential PET-MAD, 64 runs (160 atoms): 2,143 to 5,660 s each on 4 vCPUs (AMD EPYC, Intel Xeon).", "r²SCAN relaxation, 124 runs (160 atoms): 97 to 1,588 s each on 16 vCPUs (AMD EPYC, Intel Xeon).", "HSE06 single point, 4 runs (160 atoms): 531 to 1,010 s each on 16 vCPUs (AMD EPYC, Intel Xeon)."]}